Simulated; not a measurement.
{"formula": "C10H14B2CdCl4N2O4", "space_group": "P-1", "property": "spin–orbit splittings at the band edges", "method": {"name": "r²SCAN with spin–orbit coupling", "program": "dft", "known_error": "In our tests on 11 semiconductors with no atom heavier than tellurium, r²SCAN's split-off energies were typically 5% under the measured ones (in Carrier and Wei, arXiv:cond-mat/0403409), while its gaps are usually too narrow, and its spin splittings have had only one test against measurement (Sakano et al., arXiv:1205.3005)."}, "notes": ["The bands, and so the gap, were made self-consistent with spin–orbit coupling, with no atom moved.", "The crystal has an inversion, which with time reversal keeps every level twofold, so no band's spins are split.", "Coordinates of k are in the reciprocal axes of the conventional cell.", "The remaining notes are on the crystal's structure and ground state.", "The gap in r²SCAN+rVV10 is typically 20 to 30% too narrow, by our tests."], "values": {"r²SCAN_gap_without_the_coupling_eV": 2.64, "r²SCAN_gap_with_the_coupling_eV": 2.64, "valence_top_at": "zone-boundary point k = (0, 0.5, 0)", "conduction_bottom_at": "zone-boundary point k = (0.5, 0.5, 0)", "valence_spin_splitting_meV": 0, "valence_spin_splitting_coefficient_α_eV_Å": 0, "conduction_spin_splitting_meV": 0, "conduction_spin_splitting_coefficient_α_eV_Å": 0}, "structure": {"cell": {"a": 3.756, "b": 7.839, "c": 14.106, "alpha": 84.73, "beta": 81.66, "gamma": 79.11}, "sites": [["N", "2i", 0.4742, 0.3855, 0.7794], ["H", "2i", 0.0525, 0.0433, 0.3113], ["H", "2i", 0.1099, 0.1098, 0.5451], ["H", "2i", 0.3062, 0.5107, 0.4519], ["H", "2i", 0.3257, 0.2248, 0.2034], ["H", "2i", 0.399, 0.2821, 0.8232], ["H", "2i", 0.4707, 0.5243, 0.897], ["H", "2i", 0.5124, 0.7512, 0.3394], ["Cd", "1a", 0, 0, 0], ["B", "2i", 0.1851, 0.1916, 0.409], ["C", "2i", 0.3037, 0.345, 0.3378], ["C", "2i", 0.3574, 0.4962, 0.3755], ["C", "2i", 0.3621, 0.3369, 0.2381], ["C", "2i", 0.4678, 0.6306, 0.3156], ["C", "2i", 0.4767, 0.4737, 0.1805], ["O", "2i", 0.0696, 0.0523, 0.3799], ["O", "2i", 0.198, 0.2047, 0.5034], ["Cl", "2i", 0.0953, 0.0449, 0.8088], ["Cl", "2i", 0.3858, 0.2373, 0.0027]], "relaxed_in": "r²SCAN+rVV10", "starting_structure": "a measured one from the Crystallography Open Database"}, "ground_state": {"method": "r²SCAN+rVV10", "program": "dft", "energy_above_hull_meV_per_atom": 184, "magnetic_order": "none"}, "notes_on_the_results": {"notes": ["Without the coupling, the valence edge at the zone-boundary point k = (0, 0.5, 0) has three levels within 78 meV. With it, the second pair of levels there lies 2.0 meV lower than the first, and the third 78 meV lower. The closest fit to one threefold level has a split-off energy of under 1 meV. That doesn't count as a value, since unrelated levels can fit so small an energy by chance.", "Without the coupling, the conduction edge isn't a threefold level that lies clear of the other bands, so it gets no split-off energy."]}, "run_times": {"this_property": ["r²SCAN single point, 2 runs (37 atoms): 8 s (24 k-points) and 15 s (108 k-points) on 16 vCPUs (AMD EPYC).", "r²SCAN single point with band energies, 3 runs (37 atoms, 24 k-points): from 8 s (bands at 15 k-points) to 13 s (bands at 94 k-points) on 16 vCPUs (AMD EPYC), summing to 30 s.", "r²SCAN+SOC single point with band energies (37 atoms, 24 k-points, with a search for the band edges over many further k-points): 34 s on 16 vCPUs (AMD EPYC).", "Together these used 23 vCPU-minutes."]}}